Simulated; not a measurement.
{"formula": "Sr2MgH6", "space_group": "P-3m1", "property": "point defect", "of": {"defect": "Mg on Sr's site"}, "method": {"name": "HSE06 supercell at one k-point, with the atoms held where r²SCAN left them after a search in PBEsol, and corrected for its size", "program": "VASP 6.6.1, with our DFT code for the band gap and the permittivities, and pydefect 0.10.1 for the correction"}, "notes": ["Charges from +2 to −2 were calculated, in a supercell of 54 atoms whose images lie 9.5 Å apart. There, at one mean-value k-point, away from Γ, VASP relaxed 18 defect structures with PBEsol, and then, with r²SCAN, the best at each charge that the defect held. A relaxation stops, often at its first step in the second functional, once it is predicted to gain under 4 meV more in the first or 8 meV in the second, and that gain is counted. One that runs out of steps may have up to 50 meV left. The size correction (after Kumagai and Oba) uses a static permittivity of 11.9 to 17.2 by axis.", "An electron that might trap itself beside it wasn't sought. This Mg has its usual valence at a charge of 0, so at −2 the last electrons may be trapped on the host's atoms beside it. This Mg has no valence electron left to give once the defect's charge is 0, so at +2 the further holes are on the host's atoms. Only the nearest neighbours are listed, so longer bonds may be left out.", "The remaining notes are on the crystal's structure and ground state.", "The gap in r²SCAN is typically 20 to 30% too narrow, by our tests."], "caution": "Some of these results are doubtful; see the notes after them.", "structure": {"cell": {"a": 5.471, "c": 4.187}, "sites": [["Sr", "2d", "1/3", "2/3", 0.2636], ["Mg", "1a", 0, 0, 0], ["H", "6i", 0.1767, 0.8233, 0.7652]], "relaxed_in": "r²SCAN", "starting_structure": "a calculated one from the Materials Project"}, "values": {"host_band_gap_eV": 3.72, "stable_charges": [2, 0, -2], "further_charges_may_be_stable": true, "transition_levels": [{"charges": "+2/0", "above_valence_band_eV": 1.11, "below_conduction_band_eV": 2.61}, {"charges": "0/-2", "above_valence_band_eV": 3.27, "below_conduction_band_eV": 0.45}]}, "ground_state": {"method": "r²SCAN", "program": "our DFT code", "energy_above_hull_meV_per_atom": 5, "magnetic_order": "none"}, "notes_on_the_results": {"notes": ["VASP then ran HSE06 on five of the defect's structures and on the perfect cell, with the atoms held. Those are the states that were stable in r²SCAN or might become so, and the hybrid hasn't tested any other charge. The valence-band top is the perfect cell's highest level, moved by r²SCAN's step from its k-point to the true top, and the gap of 3.7 eV is HSE06's by our DFT code.", "As the Fermi level rises through the gap, the defect's charge goes from +2 to 0, then −2. (+2/0) lies 1.11 eV above the valence-band top and 2.61 eV below the conduction-band bottom. It takes more than one electron at once (negative U), and there the charge +1 lies 1.24 eV higher. (0/−2) lies 3.27 eV above the valence-band top and 0.45 eV below the conduction-band bottom. It takes more than one electron at once, but there the charge −1 lies 0.06 eV higher, so near that a negative U isn't shown.", "Counting from the valence-band top, the study from r²SCAN's energies, in the same gap, has (+2/0) at 1.05 eV; (0/−1) at 3.36 eV; (−1/−2) at 3.37 eV.", "At a charge of 0, it has 6 H at 2.01 to 2.04 Å, where Sr had 12 H at 2.56 to 2.74 Å (of which 6 H are now 3.12 to 3.37 Å away), and lies 0.8 Å off the site, and 3 H atoms have moved 0.8 Å towards the defect's site. At a charge of −2, it has 4 H at 2.11 to 2.88 Å, where Sr had 12 H at 2.56 to 2.74 Å (of which 8 H are now 2.97 to 3.30 Å away), and lies 0.6 Å off the site. At a charge of +2, it has 7 H at 1.94 to 2.89 Å, where Sr had 12 H at 2.56 to 2.74 Å (of which 5 H are now 2.86 to 3.23 Å away), and lies 0.6 Å off the site, and 3 H atoms have moved 1.0 to 1.3 Å off their sites, and two H have formed a bond of 0.79 Å.", "At a charge of +2, HSE06 leaves a force of 0.8 eV/Å, net of any in the perfect cell, on an atom, so that state might gain up to some tenths of an eV by relaxing.", "HSE06 often makes so wide a gap too narrow, by a few tenths of an eV or, in the widest, by over 2 eV, so levels may lie further from one edge or both than is given, and one just inside the true gap may be missed."], "on_the_method": {"known_error": "This sort of defect wasn't checked systematically, but donors' levels deeper than 0.1 eV were 0.3 eV from measured ones on average, and anion vacancies' 0.5 eV."}}, "run_times": {"this_property": ["Our DFT code, r²SCAN single point (9 atoms, 150 k-points): 7 s on 4 vCPUs (Intel Xeon).", "Our DFT code, HSE06 single point with band energies (9 atoms, 60 k-points, bands at 2 k-points): 7 s on 16 vCPUs (Intel Xeon).", "Our DFT code, r²SCAN single point with band energies (9 atoms, 189 k-points, bands at 4 k-points): 6 s on 4 vCPUs (Intel Xeon).", "Our DFT code, r²SCAN DFPT Γ-point phonons, permittivity and Born charges with their ground state (9 atoms, 150 k-points, further k-points of its own for the field's response): 10 s on 16 vCPUs (AMD EPYC).", "pydefect, finite-size charge corrections, 31 runs: 2 to 4 s each on 4 vCPUs, summing to 80 s.", "Its runs, timed or not, include those on the perfect crystal, and the semilocal search for the defect's structures."]}}